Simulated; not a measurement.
{"formula": "FeTiNbO6", "space_group": "P4_2nm", "property": "magnetic ground state among collinear orders", "method": {"name": "r²SCAN+U (U = 2.5 eV on Fe and 1.4 eV on Ti)", "program": "dft", "known_error": "On oxides and halides with a U in our tests, it told rightly whether a magnet has a net moment or is an antiferromagnet in 158 of 184, missed measured ordered moments by 0.3 μB on average, and gave an order to 10 of 11 that really have none. Its competing phases and elements may have used one too. Put on one zero, their energies agreed within 0.13 meV per atom in nine of ten, but about one magnetic run in fifty ended in another state."}, "notes": ["The moments are spins alone, and a site's is that within a sphere whose radius is about 0.4 of its atom's shortest bond.", "A label such as O1 counts that element's sites, in the structure's order.", "In our tests on oxides, the gap in r²SCAN with a U missed measured ones by 0.5 eV on average, and was about as often too wide as too narrow."], "caution": "Some of these results are doubtful; see the notes after them.", "values": {"magnetic_order": "antiferromagnetic", "kind_of_order_is_decided_in_this_method": true, "net_moment_μB_per_formula_unit": 0.0, "site_moments_μB": {"Fe": [4.01, -4.01], "O1": [0.06, -0.06], "O2": [0.09, -0.09], "O3": [0.09, -0.09]}, "list_of_orders": [{"order": "the ground state's order (spins opposed in half of the Fe–Fe pairs at 4.66 Å and half at 5.60 Å)", "energy_meV_per_magnetic_atom": -6.9}, {"order": "parallel spins", "energy_meV_per_magnetic_atom": 0}, {"order": "spins opposed in all of the Fe–Fe pairs at 4.66 Å and half at 5.60 Å", "energy_meV_per_magnetic_atom": 0.2}, {"order": "spins opposed in none of the Fe–Fe pairs at 4.66 Å and half at 5.60 Å", "energy_meV_per_magnetic_atom": 1.1}]}, "structure": {"cell": {"a": 4.657, "c": 9.05}, "sites": [["Fe", "2a", 0, 0, 0], ["Ti", "2a", 0, 0, 0.3319], ["Nb", "2a", 0, 0, 0.6661], ["O", "4c", 0.1928, 0.1928, 0.4973], ["O", "4c", 0.1966, 0.1966, 0.1695], ["O", "4c", 0.2003, 0.2003, 0.8284]], "relaxed_in": "r²SCAN+U (U = 2.5 eV on Fe and 1.4 eV on Ti)", "starting_structure": "a calculated one from the Materials Project"}, "ground_state": {"method": "r²SCAN+U", "program": "dft", "energy_above_hull_meV_per_atom": 23}, "notes_on_the_results": {"notes": ["By their coarse meshes of k-points, the list's energies can be several meV off.", "Spins are opposed in half of the Fe–Fe pairs at 4.66 Å and in half at 5.60 Å. The spins form (100) layers 2.3 Å apart, two up and two down.", "This is the lowest state found from eight collinear starts. The list's distances and energies, per Fe, are from rougher runs with fewer k-points, on the structure relaxed from parallel spins. With the full k-points, and relaxed only where that promised a gain, this state lies 6.8 meV per Fe below parallel spins. Relaxing this order promised next to no gain, so its structure is the one to which the parallel start relaxed. The list leaves out further states, from +2.4 up."]}}